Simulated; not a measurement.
{"formula": "MoSeS", "space_group": "P6_3mc", "property": "point defect", "of": {"defect": "Nb on Mo's site"}, "method": {"name": "HSE06 supercell at one k-point, with the atoms held where r²SCAN+rVV10 left them after a search in PBEsol, and corrected for its size", "program": "VASP 6.6.1, with our DFT code for the band gap and the permittivities, and pydefect 0.10.1 for the correction", "known_error": "Only two deep acceptors' levels were checked, which were 0.06 and 0.13 eV deeper than measured."}, "notes": ["Charges from +1 to −1 were calculated, in a supercell of 54 atoms whose images lie 9.7 Å apart. There, at one mean-value k-point, away from Γ, VASP relaxed eight defect structures with PBEsol, and then, with r²SCAN+rVV10, the best at each charge that the defect held. A relaxation stops, often at its first step in the second functional, once it is predicted to gain under 4 meV more in the first or 8 meV in the second, and that gain is counted. One that runs out of steps may have up to 50 meV left. The size correction (after Kumagai and Oba) uses a static permittivity of 6.4 to 15.8 by axis.", "Where Nb has a partly filled d or f shell, its levels are less sure, since its structures and spins are r²SCAN's, and a hybrid too can misplace such a shell.", "Only the nearest neighbours are listed, so longer bonds may be left out."], "caution": "Some of these results are doubtful; see the notes after them.", "structure": {"cell": {"a": 3.238, "c": 12.733}, "sites": [["Mo", "2b", "1/3", "2/3", 0], ["Se", "2b", "1/3", "2/3", 0.367], ["S", "2b", "1/3", "2/3", 0.6195]], "relaxed_in": "r²SCAN+rVV10", "starting_structure": "a calculated one from the Open Quantum Materials Database"}, "values": {"host_band_gap_eV": 1.36, "stable_charges": [0, -1], "transition_levels": [{"charges": "0/-1", "above_valence_band_eV": null, "below_conduction_band_eV": null}]}, "ground_state": {"method": "r²SCAN+rVV10", "program": "our DFT code", "energy_above_hull_meV_per_atom": 6, "magnetic_order": "none"}, "notes_on_the_results": {"notes": ["VASP then ran HSE06 on three of the defect's structures and on the perfect cell, with the atoms held. Those are the states that were stable in r²SCAN or might become so, and the hybrid hasn't tested any other charge. The valence-band top is the perfect cell's highest level, moved by r²SCAN's step from its k-point to the true top, and the gap of 1.4 eV is HSE06's by our DFT code.", "A carrier that is widely spread in r²SCAN isn't shown to be localised in the hybrid. In so small a cell its exchange with itself and the size correction then make its level too deep, so that isn't settled. In our tests such acceptors came out 0.15 to 0.35 eV deeper than measured.", "As the Fermi level rises through the gap, the defect's charge goes from 0 to −1. (0/−1) isn't settled, and came out 0.24 eV above the valence-band top and 1.12 eV below the conduction-band bottom. No positive state was found to be stable in the gap (though the crossing (+1/0) lies only 0.06 eV inside the valence band).", "Counting from the valence-band top, the study from r²SCAN+rVV10's energies, in the same gap, has (0/−1) shallow, about 0.082 eV from the valence-band top by a hydrogen-like model.", "At a charge of 0, with one unpaired electron and 68% of the atoms' spin on seven Mo and one Nb, it has 3 S at 2.45 Å and 3 Se at 2.57 Å, where Mo had 3 S at 2.41 Å and 3 Se at 2.52 Å. At a charge of −1, it has 3 S at 2.46 Å and 3 Se at 2.57 Å, where Mo had 3 S at 2.41 Å and 3 Se at 2.52 Å.", "The remaining notes are on the crystal's structure and ground state.", "At its size, the gap in r²SCAN+rVV10 is typically 20 to 40% too narrow, by our tests, and can be under half the real one."]}, "run_times": {"this_property": ["Our DFT code, r²SCAN single point, 2 runs (6 atoms): 5 s (98 k-points) and 7 s (432 k-points) on 4 vCPUs (AMD EPYC).", "Our DFT code, r²SCAN single point with band energies, 4 runs (6 atoms): from 6 s (243 k-points, bands at 4 k-points) to 13 s (300 k-points, bands at 124 k-points) on 4 vCPUs (AMD EPYC), summing to 35 s.", "Our DFT code, HSE06 single point with band energies (6 atoms, 243 k-points, bands at 1 k-point): 30 s on 16 vCPUs (AMD EPYC).", "Our DFT code, HSE06 single point (6 atoms, 243 k-points): 23 s on 16 vCPUs (AMD EPYC).", "Our DFT code, r²SCAN DFPT Γ-point phonons, permittivity and Born charges with their ground state (6 atoms, 243 k-points, further k-points of its own for the field's response): 23 s on 16 vCPUs (AMD EPYC).", "pydefect, finite-size charge corrections, 10 runs: 2 to 4 s each on 4 vCPUs, summing to 28 s.", "Its runs, timed or not, include those on the perfect crystal, and the semilocal search for the defect's structures."]}}